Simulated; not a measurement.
{"formula": "LuMn2Ge2", "space_group": "I4/mmm", "property": "Bader charges", "method": {"name": "r²SCAN, with Bader's analysis of the density", "program": "our DFT code", "known_error": "In our tests on over 100 crystals, our DFT code's and VASP's mean charges of an element differed by 0.01 e in the median, and by about 0.3 e at most, in perchlorates, where our DFT code's match a calculation with all the electrons."}, "notes": ["A Bader charge is not an oxidation state: in a salt it's usually smaller, and in an alloy it also counts how the atoms share the space.", "Our own script averages the atoms' charges, and gives any maximum of the density on a bond between two like atoms of a non-metal or metalloid to those atoms.", "Electrons between the atoms, as in an electride, count as an atom's unless the density has a maximum there.", "The remaining notes are on the crystal's structure and ground state.", "r²SCAN can give a metal moments that are too large, or that the real one lacks, and can choose the wrong order.", "r²SCAN's large moments on Mn made several metals' volumes over 5% too large in our tests."], "caution": "The crystal's structure or ground state is in some doubt; see the notes after the results.", "values": {"mean_charges_e": {"Lu": 1.64, "Mn": 0.36, "Ge": -1.19}, "mean_basin_volumes_Å3": {"Lu": 15.5, "Mn": 13.7, "Ge": 21.6}}, "structure": {"cell": {"a": 3.974, "c": 10.921}, "sites": [["Lu", "2a", 0, 0, 0], ["Mn", "4d", 0, 0.5, 0.25], ["Ge", "4e", 0, 0, 0.3875]], "relaxed_in": "r²SCAN", "starting_structure": "a calculated one from the Materials Project"}, "ground_state": {"method": "r²SCAN", "program": "our DFT code", "energy_above_hull_meV_per_atom": 0, "magnetic_order": "antiferromagnetic"}, "notes_on_the_results": {"notes": ["The remaining notes are on the crystal's structure and ground state.", "In its magnetic order, a distortion strains the crystal by up to 0.9% and shifts atoms by up to 0.02 Å, which is averaged out in the structure that is given."]}, "run_times": {"this_property": ["Our DFT code, r²SCAN single point with Bader charges (10 atoms, 588 k-points, spin-polarised): 46 s on 16 vCPUs (AMD EPYC)."]}}